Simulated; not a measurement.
{"formula": "BaAg6F12", "space_group": "R-3m", "property": "a calculation that gave no result", "of": {"calculation": "a fit to the energies of spin orders", "settings": {"transition": "Néel"}}, "method": {"name": "a fit to the energies of spin orders, for the crystal as relaxed in r²SCAN", "program": "The DFT code for the ground state"}, "notes": ["The remaining notes are on the crystal's structure and ground state.", "r²SCAN can choose the wrong magnetic order, or give one to a crystal that really has none."], "caution": "The crystal's structure or ground state is in some doubt; see the notes after the results.", "structure": {"cell": {"a": 11.187, "c": 7.666}, "sites": [["Ag", "18h", 0.1249, 0.8751, 0.6556], ["Ba", "3a", 0, 0, 0], ["F", "18f", 0.2468, 0, 0], ["F", "18h", 0.0824, 0.9176, 0.3244]], "relaxed_in": "r²SCAN", "starting_structure": "a calculated one from the Alexandria database"}, "ground_state": {"method": "r²SCAN", "program": "dft", "energy_above_hull_meV_per_atom": 16, "magnetic_order": "antiferromagnetic"}, "notes_on_the_results": {"notes": ["Like atoms have unlike moments in this crystal, so its orders don't differ by their spins' directions alone.", "The remaining notes are on the crystal's structure and ground state.", "In r²SCAN, a gap as narrow as this crystal's is often half the real one, or less."]}}